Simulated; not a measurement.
{"formula": "SrPd2Zn9", "space_group": "I4_1/amd", "property": "electric field gradients and quadrupole couplings", "method": {"name": "r²SCAN", "program": "our DFT code", "known_error": "In our tests on 74 crystals, 83 quadrupole couplings of various elements lay typically 10% from the measured ones, and within 25% four times in five, though small ones can be far off."}, "notes": ["The gradients are for atoms at rest. Vzz is the tensor's principal value of largest size. A coupling is the size of eQVzz/h, for the isotope's tabulated quadrupole moment Q (Stone, IAEA, INDC(NDS)-0833, 2021). A site's number counts its element's sites in the structure's order.", "The gradient at Pd is what is left of large parts that cancel. In our repeats of gradients over 0.3 × 10²¹ V/m² that passed our other checks, our DFT code's and VASP's sizes differed by over a quarter at 3 of 36 sites of Pd and 12 of 55 of Pt."], "caution": "Some of these results are doubtful; see the notes after them.", "values": {"sites": {"Sr": {"Vzz_1e21_V_per_m2": null}, "Pd": {"Vzz_1e21_V_per_m2": 3.9, "asymmetry": 0.89, "isotope": "105Pd", "quadrupole_coupling_size_MHz": 62.3, "highest_NQR_line_MHz": 16.8}, "Zn1": {"Vzz_1e21_V_per_m2": 3.29, "asymmetry": 0.0, "Vzz_axis": "along c", "isotope": "67Zn", "quadrupole_coupling_size_MHz": 9.71, "highest_NQR_line_MHz": 2.91}, "Zn2": {"Vzz_1e21_V_per_m2": -3.67, "asymmetry": 0.63, "Vzz_axis": "along its bonds to Pd and Zn", "isotope": "67Zn", "quadrupole_coupling_size_MHz": 10.8, "highest_NQR_line_MHz": 3.04}}}, "structure": {"origin_choice": 2, "cell": {"a": 10.59, "c": 6.948}, "sites": [["Sr", "4a", 0, 0.75, 0.125], ["Pd", "8d", 0, 0, 0.5], ["Zn", "4b", 0, 0.25, 0.375], ["Zn", "32i", 0.1232, 0.0412, 0.1839]], "relaxed_in": "r²SCAN", "starting_structure": "a calculated one from the Alexandria database"}, "ground_state": {"method": "r²SCAN", "program": "our DFT code", "energy_above_hull_meV_per_atom": 6, "magnetic_order": "none"}, "notes_on_the_results": {"notes": ["In 10²¹ V/m², Vzz comes out as −0.07 (asymmetry 0.00) at Sr. That isn't given as a value, since it changes much with the k-points.", "At Pd, a coarser mesh of k-points may change the gradient by up to a quarter, or by 0.04 × 10²¹ V/m² where it is small.", "Where the asymmetry is near 1, Vzz's sign and axis say little."]}, "run_times": {"this_property": ["Our DFT code, r²SCAN single point with electric field gradients, 2 runs (24 atoms): 24 s (256 k-points) and 45 s (500 k-points) on 16 vCPUs (Intel Xeon)."]}}